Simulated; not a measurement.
{"formula": "CsNa2CrO4", "space_group": "I-42m", "property": "electric field gradients and quadrupole couplings", "method": {"name": "r²SCAN+U (U = 1 eV on Cr)", "program": "dft", "known_error": "In our tests on 74 crystals, none a known magnet or with a U, 83 quadrupole couplings lay typically 10% from the measured ones, but small ones can be far off, and in four salts with nearly degenerate d orbitals Fe's Mössbauer splittings were mostly 1.6 to 3 times too large."}, "notes": ["The gradients are for atoms at rest. Vzz is the tensor's principal value of largest size. A coupling is the size of eQVzz/h, for the isotope's tabulated quadrupole moment Q (Stone, IAEA, INDC(NDS)-0833, 2021).", "The gradients are those of the magnetic state, whose order, uneven filling of the orbitals or slight distortion can give a site a gradient or an asymmetry that the structure's symmetry forbids. Where it makes a site's atoms differ, the largest is given. An NQR line leaves out the hyperfine field of that order, which would split it.", "The remaining notes are on the crystal's structure and ground state.", "r²SCAN+U can choose the wrong magnetic order, or give one to a crystal that really has none."], "caution": "Some of these results are doubtful; see the notes after them.", "values": {"sites": {"Cs": {"Vzz_1e21_V_per_m2": -3.4, "asymmetry": 0.0, "isotope": "133Cs", "quadrupole_coupling_size_MHz": 0.282, "highest_NQR_line_MHz": 0.06}, "Na": {"Vzz_1e21_V_per_m2": 1.64, "asymmetry": 0.0, "Vzz_axis": "along c", "isotope": "23Na", "quadrupole_coupling_size_MHz": 4.13, "highest_NQR_line_MHz": 2.06}, "Cr": {"Vzz_1e21_V_per_m2": 8.47, "asymmetry": 0.0, "isotope": "53Cr", "quadrupole_coupling_size_MHz": 30.7, "highest_NQR_line_MHz": 15.4}, "O": {"Vzz_1e21_V_per_m2": 3.83, "asymmetry": 0.98, "isotope": "17O", "quadrupole_coupling_size_MHz": 2.37, "highest_NQR_line_MHz": 0.63}}}, "structure": {"cell": {"a": 5.855, "c": 7.715}, "sites": [["Cs", "2a", 0, 0, 0], ["Na", "4d", 0, 0.5, 0.25], ["Cr", "2b", 0, 0, 0.5], ["O", "8i", 0.165, 0.165, 0.3674]], "relaxed_in": "r²SCAN+U (U = 1 eV on Cr)", "starting_structure": "a calculated one from the Alexandria database"}, "ground_state": {"method": "r²SCAN+U", "program": "dft", "energy_above_hull_meV_per_atom": 27, "magnetic_order": "antiferromagnetic"}, "notes_on_the_results": {"notes": ["Where the asymmetry is near 1, Vzz's sign and axis say little.", "The remaining notes are on the crystal's structure and ground state.", "The electrons with a U may settle in several states, and this is the lowest that a search found in this cell.", "In our tests on oxides of tetravalent or pentavalent Cr, so narrow a gap in r²SCAN with a U was typically a quarter of HSE06's. So it may be several times too narrow, though the only one that we could set against measurement was too wide."]}, "run_times": {"this_property": ["r²SCAN+U single point with electric field gradients (16 atoms, 150 k-points, spin-polarised): 95 s on 4 vCPUs (Intel Xeon)."]}}